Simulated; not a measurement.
{"formula": "Sc2BiAs", "space_group": "P6_3/mmc", "property": "optical response and colour of a metal", "method": {"name": "r²SCAN", "program": "dft", "known_error": "In our tests on 21 metals, its reflectance near 633 nm missed the measured one by 4 percentage points in the median, but by 19 to 28 in copper, TiN and AuAl₂, and in an earlier test by 38 in VN."}, "notes": ["The spectrum is that of independent particles, without local fields or spin–orbit coupling. The free electrons' damping isn't calculated, but taken as 0.1 eV. The transitions between bands are smeared by 0.1 eV, and their lifetimes, which would smooth peaks and dips, are left out.", "A reflectance is a flat surface's at normal incidence, and the colour is that of its mirror reflection in daylight. They and ε are means over polarisations. The film is free-standing and has that mean ε, and the sunlight is AM1.5G. The sphere is far smaller than the wavelength, and a value for a range is a mean over photon energy.", "The lowest plasmon is taken as the first energy at which ε₁ rises through zero with an ε₂ under 2, or under 5 if that zero is sharp. The strongest peak of energy loss can lie far higher. Over 8 eV ε₁ often grazes zero, so the plasmon can be many eV wide, and another zero could have counted. Its energy hasn't been tested against measurement."], "structure": {"cell": {"a": 4.032, "c": 13.493}, "sites": [["Sc", "4f", "1/3", "2/3", 0.6104], ["Bi", "2c", "1/3", "2/3", 0.25], ["As", "2a", 0, 0, 0]], "relaxed_in": "r²SCAN", "starting_structure": "a calculated one, made by putting other elements into a structure from the Materials Project or the Crystallography Open Database and relaxing it with the learned potential PET-OMat"}, "values": {"unscreened_plasma_energy_of_free_electrons_eV": 2.68, "least_unscreened_plasma_energy_over_polarisations_eV": 2.13, "polarisation_of_plasmon_and_onset": "across c", "lowest_plasmon_eV": 16.25, "interband_onset_eV": null, "reflectance_percent": {"450 nm": 51, "550 nm": 45, "633 nm": 42, "650 nm": 42}, "permittivity_at_633_nm": {"ε1": 12, "ε2": 14}, "interband_ε2": {"0.5 eV": 11, "0.75 eV": 16, "1 eV": 15, "1.25 eV": 11, "1.5 eV": 11, "2 eV": 14, "3 eV": 15, "5 eV": 8.5}, "colour_CIELAB": {"L*": 73, "a*": -1, "b*": -6, "C*": 6}, "sunlight_absorbed_by_an_opaque_piece_percent": 56, "daylight_through_a_10_nm_film_percent": 27, "width_of_hyperbolic_range_eV": 0.0, "absorption_of_a_small_sphere_in_water_um2_per_um3": {"400 to 700 nm": 11, "700 to 1350 nm": 5.9}, "mean_interband_ε2_from_800_to_2500_nm": 13}, "ground_state": {"method": "r²SCAN", "program": "dft", "energy_above_hull_meV_per_atom": 17, "magnetic_order": "none"}, "notes_on_the_results": {"notes": ["The free electrons' plasma energy is 2.68 eV (2.9 across c and 2.1 along c). The plasmon is given for light polarised across c, where the crystal conducts best. That polarisation's ε₁ first rises through zero at 0.50 eV, but with an ε₂ of 24 that is too damped to count as a plasmon. The lowest zero that is sharp, or has little loss, is the plasmon at 16.25 eV. By axis, the lowest plasmons are: none under 8 eV (a zero at 0.50 eV is too damped) across c and 6.87 eV (a zero at 0.45 eV is too damped) along c.", "Up to 8 eV, the mean ε₂ of the transitions between bands has local peaks of 16 at 0.7 eV and 21 at 2.6 eV. For light polarised across c, the ε₂ of the transitions between bands is already over 1 at 0.3 eV, the lowest energy that is looked at, so no onset is given. A clear window, in which it stays under 1 just above the plasmon, is looked for only where the plasmon lies under 5 eV.", "At 633 nm, by axis, ε is 13 + 9.3i across c and 11 + 22i along c. Depending on the polarisation, it reflects 38% across c and 51% along c, a contrast of 13 points.", "Between 0.5 and 5 eV, a small sphere of it in water absorbs with its most prominent peak at 1.28 eV, where its cross-section for each volume is 8.7 μm² per μm³ and ε is 1.5 + 8.6i for the polarisation that absorbs most. By 5 eV that cross-section has risen further, to 56. The sphere's plasmon needs ε₁ near −3.5 and a small ε₂.", "From 3.98 eV to 4.54 eV, ε₁ is negative for one polarisation and positive for another, and that is the widest of several such stretches. But to count as hyperbolic it has to be larger in size than ε₂ in both, and no such range is 0.05 eV wide. Within that stretch it comes nearest at 4.37 eV, where ε is 0.84 + 9.2i across c and −0.78 + 8.4i along c."]}, "run_times": {"this_property": ["r²SCAN single point with independent-particle optics (8 atoms, 484 k-points, 128 bands, k·p interpolation between the k-points): 82 s on 4 vCPUs (AMD EPYC)."]}}